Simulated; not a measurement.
{"formula": "Cu2PtAl", "space_group": "I-4m2", "property": "Bader charges", "method": {"name": "r²SCAN, with Bader's analysis of the density", "program": "our DFT code", "known_error": "In our tests on over 100 crystals, our DFT code's and VASP's mean charges of an element differed by 0.01 e in the median, and by about 0.3 e at most, in perchlorates, where our DFT code's match a calculation with all the electrons."}, "notes": ["A Bader charge is not an oxidation state: in a salt it's usually smaller, and in an alloy it also counts how the atoms share the space.", "Our own script averages the atoms' charges, and gives any maximum of the density on a bond between two like atoms of a non-metal or metalloid to those atoms.", "Electrons between the atoms, as in an electride, count as an atom's unless the density has a maximum there.", "The values leave out spin–orbit coupling."], "values": {"mean_charges_e": {"Cu": -0.07, "Pt": -1.84, "Al": 1.98}, "mean_basin_volumes_Å3": {"Cu": 11.9, "Pt": 22.2, "Al": 5.8}}, "structure": {"cell": {"a": 3.763, "c": 7.336}, "sites": [["Cu", "2a", 0, 0, 0], ["Cu", "2c", 0, 0.5, 0.25], ["Pt", "2b", 0, 0, 0.5], ["Al", "2d", 0, 0.5, 0.75]], "relaxed_in": "r²SCAN", "starting_structure": "a calculated one from the Alexandria database"}, "ground_state": {"method": "r²SCAN", "program": "our DFT code", "energy_above_hull_meV_per_atom": 46, "magnetic_order": "none"}, "run_times": {"this_property": ["Our DFT code, r²SCAN single point with Bader charges (4 atoms, 3,888 k-points): 33 s on 4 vCPUs (AMD EPYC)."]}}